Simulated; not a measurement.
{"formula": "C9H6Br3N", "space_group": "P-1", "property": "effective masses", "method": {"name": "r²SCAN+rVV10 without spin–orbit coupling or phonons, as the bare bands' conductivity masses, averaged over each edge's carriers at 300 K", "program": "The DFT code and BoltzTraP2 26.3.1"}, "notes": ["A carrier's mass is the harmonic mean over directions.", "The distance to the next band is the least at one k-point, among the states within 0.1 eV of the edge.", "Coordinates of k are in the reciprocal axes of the conventional cell.", "The remaining notes are on the crystal's structure and ground state.", "In a crystal of molecules, the gap in r²SCAN+rVV10 was typically 35 to 45% narrower than by G₀W₀ in our tests."], "structure": {"cell": {"a": 7.506, "b": 7.974, "c": 9.621, "alpha": 67.79, "beta": 66.43, "gamma": 73.61}, "sites": [["C", "2i", 0.1298, 0.3469, 0.1271], ["C", "2i", 0.1648, 0.2017, 0.4597], ["C", "2i", 0.1959, 0.1083, 0.604], ["C", "2i", 0.2134, 0.1022, 0.3549], ["C", "2i", 0.2676, 0.0161, 0.1445], ["C", "2i", 0.2719, 0.9201, 0.6431], ["C", "2i", 0.2921, 0.9128, 0.3912], ["C", "2i", 0.3205, 0.8212, 0.5381], ["C", "2i", 0.3241, 0.8633, 0.2548], ["H", "2i", -0.0255, 0.3843, 0.1911], ["H", "2i", 0.1059, 0.3464, 0.4308], ["H", "2i", 0.1471, 0.3572, 0.0066], ["H", "2i", 0.215, 0.4412, 0.1217], ["H", "2i", 0.269, 0.0328, 0.0275], ["H", "2i", 0.381, 0.6768, 0.5689], ["N", "2i", 0.2002, 0.1609, 0.2057], ["Br", "2i", 0.1348, 0.2454, 0.7447], ["Br", "2i", 0.31, 0.7953, 0.8432], ["Br", "2i", 0.4211, 0.6287, 0.23]], "relaxed_in": "r²SCAN+rVV10", "starting_structure": "a measured one from the Crystallography Open Database"}, "values": {"electron_mass_mₑ": 5.7, "electron_masses_by_direction_mₑ": {"at 5° from [10−1]": 3.1, "at 3° from the normal to the ac plane": 7.7, "at 18° from a": 13}, "electron_density_of_states_mass_mₑ": 5.9, "effective_density_of_conduction_states_at_300_K_per_cm3": 3.6e+20, "conduction_bottom_at": "zone-boundary point k = (0.5, 0.5, 0)", "distance_to_the_next_conduction_band_eV": 0.03, "hole_mass_mₑ": 4.4, "hole_masses_by_direction_mₑ": {"at 5° from [10−1]": 3.0, "at 15° from [110]": 4.0, "at 17° from [1−11]": 11}, "hole_density_of_states_mass_mₑ": 4.5, "effective_density_of_valence_states_at_300_K_per_cm3": 2.4e+20, "valence_top_at": "zone-boundary point k = (0.5, 0.5, 0.5)", "distance_to_the_next_valence_band_eV": 0.09}, "ground_state": {"method": "r²SCAN+rVV10", "program": "dft", "energy_above_hull_meV_per_atom": 279, "magnetic_order": "none"}, "notes_on_the_results": {"on_the_method": {"known_error": "We have no test on crystals of molecules or on bands as narrow as its electrons' and holes', whose masses depend strongly on the functional, and whose real carriers often hop as small polarons."}}, "run_times": {"this_property": ["r²SCAN+rVV10 single point with band energies, 4 runs (38 atoms, 3×3×3 k-mesh): from 16 s (bands at 74 k-points) to 65 s (bands at 320 k-points) on 16 vCPUs (Intel Xeon), summing to 2.9 min.", "BoltzTraP2, band interpolation and Boltzmann transport (38 atoms, 6 bands, 328 irreducible k-points): 4 s on 4 vCPUs (AMD EPYC).", "Together these used 46 vCPU-minutes."]}}